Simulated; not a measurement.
{"formula": "PrCo2Ge2", "space_group": "I4/mmm", "property": "phonon spectrum", "method": {"name": "harmonic phonons by finite displacements in r²SCAN", "program": "Our DFT code for the forces and phonopy 4.13 for the interpolation, with our own scripts for the force constants and sums", "known_error": "In our tests on crystals that r²SCAN makes magnetic metals, the highest optical frequency at Γ, without any longitudinal shift, was typically 4% from the measured one and at worst 19% (12 crystals), but it gave a stable ferromagnet (hcp Co) a large imaginary mode in two programs."}, "notes": ["The force constants are from frozen waves at 8 distinct wavevectors, on a superlattice that is at least 11 Å across.", "Its magnetic state has less symmetry than its space group, as has any distortion that comes with it, which can split modes, and where it makes two kinds of one named point, the softer is listed.", "The electrons are smeared by 0.15 eV, which weakens any anomaly that comes from the Fermi surface.", "The sums over the modes are given whether or not the crystal survives to each temperature, and leave out anharmonicity, thermal expansion, the electrons' part and the spins' part.", "The sums also lack the part of the 4f electrons that are held in the core.", "The k-points can move a metal's low modes far: in our tests a denser mesh raised one by half in one metal, and made a large imaginary one real in another.", "The spectrum is that of this magnetic state, and weak moments that the real metal lacks could hide an instability.", "An instability that the Fermi surface causes between the calculated wavevectors could be missed, as could a weak one to a uniform strain.", "The Debye temperature is that of a Debye spectrum with the same mean frequency, and can lie far from the usual one, which rests on the sound waves.", "The dispersion's lines are in the reciprocal axes of the conventional cell, and run from Γ up to the wave that doubles the primitive cell. A point with * is interpolated, which is least sure for the lowest branches, and can make a real mode imaginary. The moments make some equivalent directions unlike. Each line is only one of those, and its indices don't say which.", "Wavevectors q are in the reciprocal axes of the conventional cell.", "Our tests of these vibrations against measurement had no crystal with a partly filled 4f shell in the core.", "The remaining notes are on the crystal's structure and ground state.", "Pr is calculated as trivalent, with its 4f electrons held in the core, so their moment and levels are left out. Its PAW file is pslibrary's, regenerated with an added f projector that was set by agreement with VASP.", "r²SCAN can give a metal moments that are too large, or that the real one lacks, and can choose the wrong order."], "caution": "The crystal's structure or ground state is in some doubt; see the notes after the results.", "structure": {"cell": {"a": 4.106, "c": 10.023}, "sites": [["Pr", "2a", 0, 0, 0], ["Co", "4d", 0, 0.5, 0.25], ["Ge", "4e", 0, 0, 0.3644]], "relaxed_in": "r²SCAN", "starting_structure": "a calculated one from the Materials Project"}, "values": {"has_imaginary_modes": false, "highest_frequency_cm-1": 277, "optical_frequencies_at_gamma_cm-1": [124, 127, 128, 136, 139, 195, 203, 241, 265, 265, 273, 275], "frequencies_at_zone_boundary_cm-1": {"q = (1/2, 1/2, 0)": [88, 105, 114, 118, 126, 140, 144, 208, 216, 218, 222, 249, 252, 265, 267], "q = (1/2, 0, 1/2)": [90, 97, 104, 108, 110, 124, 148, 166, 178, 224, 224, 251, 251, 267, 268], "q = (0, 0, 1)": [92, 93, 96, 99, 103, 124, 134, 139, 180, 194, 241, 261, 263, 276, 277]}, "dispersion_cm-1": {"(ζ, 0, 0)": {"ζ = 0": [0, 0, 0, 124, 127, 128, 136, 139, 195, 203, 241, 265, 265, 273, 275], "ζ = 1/4*": [58, 63, 93, 114, 122, 125, 134, 153, 190, 203, 238, 261, 261, 266, 271], "ζ = 1/2*": [91, 96, 104, 107, 120, 120, 140, 173, 175, 223, 225, 248, 253, 267, 269], "ζ = 3/4*": [83, 89, 101, 103, 125, 128, 143, 145, 181, 191, 243, 259, 262, 264, 273], "ζ = 1": [92, 93, 96, 99, 103, 124, 134, 139, 180, 194, 241, 261, 263, 276, 277]}, "(ζ, ζ, 0)": {"ζ = 0": [0, 0, 0, 124, 127, 128, 136, 139, 195, 203, 241, 265, 265, 273, 275], "ζ = 1/8*": [45, 47, 72, 117, 130, 132, 134, 143, 192, 202, 240, 263, 266, 268, 274], "ζ = 1/4*": [81, 84, 105, 122, 131, 132, 137, 163, 192, 200, 241, 251, 263, 266, 273], "ζ = 3/8*": [93, 100, 107, 115, 129, 139, 150, 189, 204, 210, 233, 246, 259, 266, 269], "ζ = 1/2": [88, 105, 114, 118, 126, 140, 144, 208, 216, 218, 222, 249, 252, 265, 267]}, "(0, 0, ζ)": {"ζ = 0": [0, 0, 0, 124, 127, 128, 136, 139, 195, 203, 241, 265, 265, 273, 275], "ζ = 1/4*": [28, 28, 37, 124, 125, 126, 136, 139, 195, 201, 241, 264, 265, 274, 275], "ζ = 1/2*": [54, 54, 70, 119, 120, 123, 136, 139, 194, 195, 241, 263, 264, 275, 276], "ζ = 3/4*": [76, 77, 94, 108, 111, 123, 135, 139, 185, 194, 241, 261, 263, 276, 277], "ζ = 1": [92, 93, 96, 99, 103, 124, 134, 139, 180, 194, 241, 261, 263, 276, 277]}}, "density_of_states": {"bin_width_cm-1": 20, "percent_of_modes": [0, 0, 1, 3, 9, 14, 15, 6, 4, 8, 5, 5, 12, 17]}, "mean_frequency_cm-1": 175, "mean_frequency_by_element_cm-1": {"Pr": 110, "Co": 197, "Ge": 185}, "debye_temperature_of_the_mean_frequency_K": 335, "widest_gap_cm-1": 0, "zero_point_energy_meV_per_atom": 32.5, "vibrational_free_energy_meV_per_atom": {"50 K": 32, "100 K": 29, "200 K": 11, "298 K": -17, "600 K": -147, "1000 K": -378}, "vibrational_entropy_J_per_K_mol_atoms": {"50 K": 2.6, "100 K": 10.1, "200 K": 23.1, "298 K": 32.1, "600 K": 49.0, "1000 K": 61.6}, "isochoric_heat_capacity_J_per_K_mol_atoms": {"50 K": 6.4, "100 K": 15.2, "200 K": 21.6, "298 K": 23.3, "600 K": 24.5, "1000 K": 24.8}, "isochoric_specific_heat_at_298_K_J_per_g_K": 0.289, "mean_on_site_force_constant_N_per_m": {"Pr": 107, "Co": 148, "Ge": 164}, "rms_displacement_along_one_axis_at_298_K_Å": {"Pr": 0.073, "Co": 0.074, "Ge": 0.073}, "rms_displacement_along_one_axis_at_0_K_Å": {"Pr": 0.034, "Co": 0.041, "Ge": 0.039}, "rms_displacement_by_axis_at_298_K_Å": {"Pr": {"c": 0.082, "perpendicular to c": 0.069}, "Co": {"c": 0.077, "perpendicular to c": 0.073}, "Ge": {"c": 0.079, "perpendicular to c": 0.07}}}, "ground_state": {"method": "r²SCAN", "program": "our DFT code", "energy_above_hull_meV_per_atom": 0, "magnetic_order_without_4f_moments": "antiferromagnetic"}, "notes_on_the_results": {"notes": ["The zone's boundary is listed only where a wave doubles the cell. The softest mode there has 63% of its kinetic energy on Pr, 24% on Ge and 13% on Co, and moves the atoms mostly along c. Pr moves furthest.", "The spectrum has no gap wider than 6 cm⁻¹.", "The forces are those of its calculated antiferromagnetic order at 0 K.", "The remaining notes are on the crystal's structure and ground state.", "In its magnetic order, a distortion strains the crystal by up to 1.2%, which is averaged out in the structure that is given."]}, "run_times": {"this_property": ["Our DFT code, r²SCAN single point, 36 runs (spin-polarised): from 38 s (10 atoms, 576 k-points) to 6.5 min (20 atoms, 288 k-points) on 16 vCPUs, summing to 1.9 h.", "phonopy, phonon spectrum and thermal properties from given force constants (5 atoms): 2 s on 4 vCPUs (AMD EPYC).", "phonopy, phonon density of states from given force constants (5 atoms): 1 s on 4 vCPUs (AMD EPYC).", "phonopy, phonon dispersion from given force constants (5 atoms): 1 s on 4 vCPUs (AMD EPYC).", "Together these used 31 vCPU-hours."]}}